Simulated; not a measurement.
{"material": "amorphous SiO₂/largely crystalline HfO₂ with an oxide layer of 75% Sn and 25% Tm", "family": "dipole layers between amorphous silica and largely crystalline hafnia", "design": {"dopant": "Sn", "codopant": "Tm", "share": 25}, "added_cations_1e14_per_cm2": {"Sn": 5.44, "Tm": 1.81}, "method": "Learned potentials made this structure. NEP89 quenched the two films, and PET-MAD relaxed them, and then, with every mass set to 25 u, melted the middle of the stack at 5000 K, held it at 3200 K for 4.5 ps, cooled it to 1400 K in 9 ps and then to 100 K, and relaxed it. r²SCAN in our DFT code at 500 eV (PAW, Γ point, dipole correction) then relaxed it for up to 12 steps, towards 0.12 eV/Å. Atoms tagged 0 stayed where the potentials put them, and those tagged 2 moved as one body. The undoped stacks' and crystalline oxides' values were calculated beforehand in our DFT code, with the same PAW files. A threshold shift is the vacuum step of a blank, which is the same stack with a layer of HfO₂, less this stack's. The learned potential is poor for open 4f shells, so it melted Lu in place of Tm, and only the DFT relaxation tells the two apart. There Tm is trivalent, with its 4f electrons held in the core, so their levels are left out of the gap.", "check_against_measurements": "This method missed its check: for six elements, differences between mean shifts were 0.32 V off, where 0.25 was allowed and predicting no change gives 0.44. That supports a large change's direction, and not its size. The other quantities are unchecked. No measured shift was compared for Sn. No measured shift was compared for Tm.", "limits": "There is no silicon channel, gate metal or fixed charge, and the layer was put at the interface by hand. The potentials have no explicit long-range electrostatics. PET-MAD's energies favour large dipoles more than r²SCAN's do, so it probably exaggerates differences between layers. The slab's free faces can set its gap. The melt's height is fixed by an assumed volume for each oxide, which the added thickness mostly repeats.", "note": "This is one small glass. Its step scatters from glass to glass by 0.6 to 1.2 V, depending on the layer, so only the mean of many is a prediction. A state's shares are as our DFT code divides it among the atoms, and another division would give other shares.", "caution": "Some of these results are doubtful; see the notes after them.", "zero_of_the_shifts": "The blank only adds HfO₂ to HfO₂, which should shift nothing, yet its vacuum step lies 0.26 ± 0.05 V from that of the stack with no layer, for an unknown cause. So the zero of these shifts is unsure by about that much, and those from the blank were mostly more negative than the measured ones. This layer's mean shift is negative from the blank and positive from the stack with no layer, so the calculation doesn't show which way it moves a threshold.", "threshold_shift_of_all_cells_V": {"mean": -0.07, "standard_error": 0.075, "cells": 117, "mean_from_the_stack_with_no_layer": 0.19}, "r2SCAN": {"vacuum_step_hafnia_less_silica_eV": -0.917, "slab_gap_eV": 2.884, "highest_filled_state_shares": {"O": 0.95, "Si": 0.0, "Hf": 0.05, "Sn": 0.0, "Tm": 0.0}, "lowest_empty_state_shares": {"O": 0.59, "Si": 0.02, "Hf": 0.07, "Sn": 0.32, "Tm": 0.01}, "threshold_shift_V": -0.785, "largest_force_left_eV_per_angstrom": 0.09, "dopants": {"Sn": {"effective_coordination_number": 5.36, "oxygen_bond_angstrom": 2.047, "share_of_its_oxygens_on_Si": 0.21, "share_of_its_oxygens_on_Hf": 0.72}, "Tm": {"effective_coordination_number": 5.25, "oxygen_bond_angstrom": 2.237, "share_of_its_oxygens_on_Si": 0.6, "share_of_its_oxygens_on_Hf": 0.5}}, "Si_O_Si_bridges": 42, "oxygens_on_one_Si": 12, "O_O_bonds": 0}, "structure_from_the_learned_potentials": {"cell_angstrom": [10.5, 10.5, 29.0], "elements": "O O O O O Si Si Si Si O Si Si O O O O O O O O Si Si O O Si Si O O O O Si O O Si Si O O Si O O Si Si Si Si O Si O O O O O O Si Si O O O Si O O O O O Si O O O O O Si O O Hf O Hf Hf Hf Hf O O O O O O O O O O O Hf O O O O O O O O O O O O O O Hf Hf Hf O O O O O Hf Hf Hf O O O O O Hf Hf Hf Hf Hf Hf O Hf O Hf Hf O O O O O Hf Hf O O Hf O O O O Sn O Tm O O O O O Sn O O O O Sn Sn Sn O O Tm O Sn O", "tags": "01101001111001001110010101100011110000111111101110000111000000000011100122111121112121122122212112121221121221212121121212212222112211112122211211111111111111111111111", "positions_angstrom": [[1.5, 6.109, 8.544], [0.039, 10.093, 11.716], [6.59, 10.444, 16.202], [9.453, 1.032, 5.218], [3.891, 8.12, 13.746], [4.208, 8.184, 6.223], [9.647, 2.476, 6.012], [10.034, 4.777, 10.603], [0.533, 10.319, 15.076], [3.328, 9.483, 10.326], [7.136, 4.349, 9.489], [3.072, 6.487, 8.411], [7.533, 4.379, 7.914], [10.289, 4.799, 12.172], [8.498, 3.562, 5.599], [2.8, 2.696, 7.537], [2.301, 1.773, 9.837], [0.785, 3.928, 9.968], [5.595, 10.31, 11.206], [9.347, 2.106, 7.576], [7.524, 4.675, 6.328], [9.183, 0.271, 11.276], [7.769, 8.031, 7.656], [3.533, 4.093, 10.316], [6.704, 9.218, 7.686], [0.308, 7.096, 8.876], [8.129, 9.503, 11.634], [3.265, 4.152, 5.452], [8.193, 6.123, 5.943], [9.105, 8.671, 5.416], [2.146, 3.231, 10.577], [9.87, 3.054, 14.295], [9.087, 0.66, 9.726], [9.021, 1.777, 13.767], [9.963, 10.041, 5.729], [0.976, 9.902, 5.21], [5.645, 8.907, 6.501], [2.952, 1.328, 8.401], [7.615, 1.928, 14.691], [1.943, 3.132, 12.196], [6.556, 9.445, 12.204], [2.359, 8.185, 10.556], [6.351, 0.751, 14.827], [5.068, 4.518, 10.707], [9.932, 6.354, 10.041], [2.338, 2.895, 5.98], [8.756, 1.583, 12.186], [3.321, 6.951, 9.982], [6.043, 5.566, 9.818], [3.351, 7.867, 7.576], [0.69, 3.065, 5.848], [9.98, 10.101, 7.351], [4.397, 5.188, 6.091], [4.769, 10.062, 9.809], [5.797, 9.08, 9.028], [5.109, 5.017, 12.245], [5.934, 4.643, 5.888], [2.359, 10.478, 5.825], [3.961, 5.355, 7.659], [3.424, 9.337, 5.403], [2.252, 0.192, 7.457], [2.692, 1.472, 5.23], [4.458, 0.77, 8.665], [8.807, 7.499, 6.549], [10.143, 7.243, 7.413], [4.354, 6.725, 5.476], [1.027, 8.38, 9.569], [8.561, 4.21, 10.239], [6.093, 3.271, 10.218], [9.003, 0.622, 8.133], [7.481, 0.161, 7.703], [1.691, 7.798, 12.004], [3.998, 5.031, 23.362], [5.148, 3.28, 23.786], [5.643, 7.058, 18.629], [0.374, 3.529, 18.422], [0.837, 6.684, 17.879], [1.102, 4.212, 13.603], [10.397, 3.29, 23.79], [10.279, 10.017, 16.485], [0.318, 6.383, 13.984], [4.684, 5.368, 18.08], [2.705, 3.288, 23.737], [6.967, 6.454, 19.983], [5.468, 5.031, 21.973], [1.431, 8.636, 18.261], [1.499, 1.722, 18.153], [5.467, 8.533, 21.97], [10.394, 10.289, 23.785], [5.594, 10.267, 18.373], [7.952, 10.287, 23.736], [7.994, 8.537, 21.779], [5.468, 1.534, 21.968], [2.744, 5.468, 13.936], [2.703, 10.284, 23.733], [6.687, 10.491, 20.088], [1.66, 3.383, 20.119], [2.747, 1.54, 21.778], [2.057, 4.873, 17.973], [2.745, 8.538, 21.773], [4.537, 3.374, 16.601], [5.145, 10.283, 23.783], [5.142, 6.781, 23.785], [6.648, 10.275, 13.589], [3.386, 1.785, 15.94], [1.333, 10.29, 22.26], [2.986, 1.521, 19.639], [7.996, 5.036, 21.781], [10.393, 6.786, 23.786], [10.057, 5.423, 18.989], [7.951, 6.79, 23.736], [4.879, 1.36, 14.745], [6.586, 3.284, 22.261], [8.015, 1.499, 19.65], [1.336, 3.29, 22.262], [1.548, 10.395, 20.117], [4.097, 10.33, 19.94], [7.997, 1.539, 21.78], [6.836, 8.559, 17.941], [7.955, 3.287, 23.738], [3.148, 5.091, 19.716], [3.995, 8.532, 23.359], [9.246, 8.536, 23.364], [8.27, 4.884, 19.718], [6.582, 6.783, 22.261], [9.249, 5.036, 23.365], [2.701, 6.788, 23.729], [4.001, 1.533, 23.361], [1.708, 6.733, 19.912], [0.493, 10.457, 18.335], [6.584, 10.285, 22.26], [0.217, 8.538, 21.974], [6.824, 3.374, 20.112], [7.919, 5.073, 14.997], [2.134, 6.762, 16.208], [4.223, 6.874, 20.094], [9.249, 1.539, 23.365], [3.421, 5.066, 16.014], [0.219, 1.542, 21.974], [2.746, 5.033, 21.776], [1.331, 6.787, 22.258], [0.84, 8.945, 14.284], [4.157, 3.223, 19.562], [0.217, 5.037, 21.972], [2.302, 3.429, 15.319], [8.646, 3.628, 16.113], [5.035, 5.929, 15.25], [8.289, 9.121, 16.478], [9.54, 2.361, 17.287], [9.403, 3.086, 19.79], [8.628, 8.111, 14.556], [10.308, 4.858, 16.445], [6.615, 1.671, 18.154], [2.133, 7.4, 14.165], [9.614, 7.411, 17.062], [6.309, 7.866, 12.423], [7.459, 4.426, 17.78], [9.784, 0.442, 14.246], [9.339, 6.407, 15.325], [2.96, 8.572, 19.72], [5.107, 6.604, 13.399], [1.867, 0.615, 15.355], [3.966, 0.99, 17.725], [10.016, 8.302, 12.623], [9.196, 0.038, 18.979], [5.69, 3.465, 18.245], [4.329, 8.558, 18.182]]}, "structure_after_r2SCAN": {"cell_angstrom": [10.5, 10.5, 29.0], "elements": "O O O O O Si Si Si Si O Si Si O O O O O O O O Si Si O O Si Si O O O O Si O O Si Si O O Si O O Si Si Si Si O Si O O O O O O Si Si O O O Si O O O O O Si O O O O O Si O O Hf O Hf Hf Hf Hf O O O O O O O O O O O Hf O O O O O O O O O O O O O O Hf Hf Hf O O O O O Hf Hf Hf O O O O O Hf Hf Hf Hf Hf Hf O Hf O Hf Hf O O O O O Hf Hf O O Hf O O O O Sn O Tm O O O O O Sn O O O O Sn Sn Sn O O Tm O Sn O", "tags": "01101001111001001110010101100011110000111111101110000111000000000011100122111121112121122122212112121221121221212121121212212222112211112122211211111111111111111111111", "positions_angstrom": [[1.5, 6.109, 8.544], [0.128, 10.074, 11.669], [6.728, 10.682, 15.972], [9.453, 1.032, 5.218], [4.016, 8.283, 13.422], [4.208, 8.184, 6.223], [9.647, 2.476, 6.012], [10.062, 4.846, 10.615], [0.634, 10.44, 14.899], [3.38, 9.517, 10.322], [7.155, 4.394, 9.478], [3.072, 6.487, 8.411], [7.533, 4.379, 7.914], [10.296, 4.866, 12.18], [8.498, 3.562, 5.599], [2.8, 2.696, 7.537], [2.307, 1.803, 9.834], [0.798, 3.984, 9.967], [5.66, 10.416, 11.145], [9.347, 2.106, 7.576], [7.524, 4.675, 6.328], [9.3, 0.288, 11.225], [7.769, 8.031, 7.656], [3.561, 4.123, 10.246], [6.704, 9.218, 7.686], [0.339, 7.139, 8.858], [8.204, 9.563, 11.503], [3.265, 4.152, 5.452], [8.193, 6.123, 5.943], [9.105, 8.671, 5.416], [2.171, 3.279, 10.546], [10.073, 3.018, 14.205], [9.192, 0.685, 9.692], [9.125, 1.847, 13.63], [9.963, 10.041, 5.729], [0.976, 9.902, 5.21], [5.645, 8.907, 6.501], [2.952, 1.328, 8.401], [7.688, 2.09, 14.452], [2.014, 3.232, 12.166], [6.649, 9.514, 12.076], [2.419, 8.227, 10.481], [6.418, 0.944, 14.592], [5.093, 4.529, 10.653], [10.004, 6.463, 10.104], [2.338, 2.895, 5.98], [8.913, 1.651, 12.055], [3.362, 6.967, 9.957], [6.036, 5.592, 9.756], [3.351, 7.867, 7.576], [0.69, 3.065, 5.848], [9.98, 10.101, 7.351], [4.397, 5.188, 6.091], [4.809, 10.092, 9.791], [5.809, 9.073, 9.03], [5.177, 5.045, 12.178], [5.934, 4.643, 5.888], [2.359, 10.478, 5.825], [3.961, 5.355, 7.659], [3.424, 9.337, 5.403], [2.252, 0.192, 7.457], [2.692, 1.472, 5.23], [4.458, 0.77, 8.665], [8.807, 7.499, 6.549], [10.143, 7.243, 7.413], [4.354, 6.725, 5.476], [1.097, 8.431, 9.486], [8.584, 4.332, 10.223], [6.141, 3.295, 10.204], [9.003, 0.622, 8.133], [7.481, 0.161, 7.703], [1.743, 7.812, 11.898], [4.358, 5.443, 23.004], [5.508, 3.692, 23.429], [5.95, 7.382, 18.245], [0.673, 3.898, 18.141], [1.13, 7.13, 17.619], [1.232, 4.363, 13.568], [10.758, 3.702, 23.433], [10.416, 10.171, 16.346], [0.517, 6.465, 13.875], [4.966, 5.67, 17.759], [3.066, 3.7, 23.38], [7.264, 6.847, 19.626], [5.829, 5.443, 21.615], [1.745, 9.056, 17.95], [1.868, 2.133, 17.774], [5.828, 8.945, 21.612], [10.755, 10.701, 23.428], [5.97, 10.6, 18.036], [8.313, 10.699, 23.378], [8.355, 8.949, 21.421], [5.83, 1.946, 21.61], [2.94, 5.65, 13.785], [3.064, 10.697, 23.375], [7.078, 10.917, 19.692], [1.994, 3.791, 19.768], [3.108, 1.952, 21.42], [2.33, 5.276, 17.666], [3.106, 8.95, 21.416], [4.731, 3.617, 16.326], [5.506, 10.696, 23.425], [5.503, 7.194, 23.427], [6.771, 10.338, 13.47], [3.49, 2.014, 15.755], [1.694, 10.702, 21.902], [3.356, 1.864, 19.309], [8.357, 5.448, 21.423], [10.754, 7.198, 23.429], [10.376, 5.825, 18.65], [8.312, 7.202, 23.378], [4.942, 1.528, 14.493], [6.947, 3.696, 21.903], [8.418, 1.923, 19.267], [1.697, 3.702, 21.904], [1.95, 10.798, 19.749], [4.493, 10.681, 19.647], [8.358, 1.951, 21.422], [7.197, 8.84, 17.59], [8.316, 3.699, 23.38], [3.465, 5.458, 19.387], [4.356, 8.945, 23.001], [9.607, 8.948, 23.006], [8.585, 5.305, 19.386], [6.943, 7.195, 21.904], [9.61, 5.448, 23.007], [3.062, 7.2, 23.371], [4.362, 1.945, 23.004], [2.044, 7.141, 19.594], [0.778, 10.893, 18.036], [6.945, 10.697, 21.903], [0.578, 8.95, 21.616], [7.156, 3.764, 19.756], [8.129, 5.036, 14.739], [2.385, 7.093, 15.967], [4.548, 7.258, 19.715], [9.61, 1.951, 23.007], [3.632, 5.313, 15.82], [0.58, 1.954, 21.616], [3.107, 5.445, 21.418], [1.692, 7.199, 21.9], [0.913, 9.064, 14.118], [4.486, 3.585, 19.254], [0.578, 5.45, 21.614], [2.432, 3.663, 15.199], [8.818, 3.642, 15.947], [5.263, 6.245, 15.106], [8.462, 9.284, 15.943], [9.703, 2.46, 17.263], [9.744, 3.556, 19.535], [8.715, 8.019, 14.201], [10.498, 4.847, 16.178], [6.973, 2.063, 17.725], [2.277, 7.596, 13.965], [9.863, 7.612, 16.686], [6.419, 7.931, 12.228], [7.752, 4.782, 17.465], [9.728, 0.444, 14.188], [9.477, 6.41, 15.139], [3.321, 8.975, 19.371], [5.195, 6.713, 13.207], [1.927, 0.828, 15.139], [4.279, 1.273, 17.445], [10.077, 8.188, 12.399], [9.722, 0.456, 19.083], [5.985, 3.799, 17.92], [4.674, 8.925, 17.819]]}, "notes_on_the_results": {"known_limit": "Where our DFT code holds a lanthanide's 4f shell in the core, it uses pslibrary's PAW files with an added f projector. That projector was set by agreement with VASP, so a repeat in VASP isn't wholly independent. "}, "run_times": ["melt and quench of 2 cells with the learned potential PET-MAD, 64 runs (167 atoms): 2,134 to 5,450 s each on 4 vCPUs (AMD EPYC, Intel Xeon).", "r²SCAN relaxation in our DFT code, 127 runs (167 atoms): 148 to 1,973 s each on 16 vCPUs (AMD EPYC, Intel Xeon).", "HSE06 single point in our DFT code, 4 runs (167 atoms): 492 to 807 s each on 16 vCPUs (AMD EPYC)."]}